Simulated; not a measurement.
{"formula": "C8H16CuN2O5", "space_group": "Pmmn", "property": "relaxed structure and formation energy", "method": {"name": "r²SCAN+rVV10", "program": "dft", "known_error": "On molecular and organic crystals with hydrogen in our tests, none with a Hubbard U, it put 14 formation energies 0.1 eV per atom below their measured enthalpies, and made volumes 5% too small, on average. Its competing phases and elements may have used one too. Put on one zero, their energies agreed within 0.13 meV per atom in nine of ten, but about one magnetic run in fifty ended in another state."}, "notes": ["The hull is built from a list of measured and predicted phases of these elements, in the same method. Most of those were relaxed by a learned potential and then loosely by DFT, which in a few left the potential's cell as it was.", "In our tests the cohesive energies of 22 transition metals missed by 0.4 eV per atom on average, and a compound carries its elements' errors in proportion.", "The formation energy leaves out zero-point energy, which matters with so much hydrogen.", "An organic compound can lie far above the hull and still keep, since its bonds change only over high barriers.", "The groups are judged by their atoms' distances, and leave out bonds to metals.", "A label such as H1 counts that element's sites, in the structure's order.", "The formation energy is relative to N₂ molecules, H₂ molecules, fcc Cu, graphite and O₂ molecules.", "Our list of phases has no other structure of this formula, so none was compared.", "r²SCAN binds monovalent Cu in oxides too weakly against divalent Cu and the metal, by about 0.1 eV for each Cu atom in our test against measurement. So it makes Cu₂O unstable against CuO and Cu, though the real one is stable.", "Its gap is called direct or indirect in the zone of the magnetic cell, which is twice as large as the crystal's primitive cell and folds its bands.", "Without a U, the gap in r²SCAN+rVV10 of a compound with moments on an open d shell can be several times too narrow.", "r²SCAN+rVV10 can choose the wrong magnetic order, or give one to a crystal that really has none."], "structure": {"origin_choice": 2, "cell": {"a": 6.731, "b": 11.787, "c": 6.244}, "sites": [["N", "4f", 0.5583, 0.25, 0.1601], ["H", "4e", 0.25, 0.1833, 0.7184], ["H", "4e", 0.25, 0.5644, 0.3576], ["H", "8g", 0.0731, 0.6497, 0.1134], ["H", "8g", 0.0807, 0.5732, 0.8707], ["H", "8g", 0.0749, 0.6751, 0.5381], ["Cu", "2a", 0.25, 0.25, 0.1666], ["C", "4e", 0.25, 0.0282, 0.3859], ["C", "4f", 0.6348, 0.25, 0.3821], ["C", "8g", 0.1353, 0.6483, 0.9523], ["O", "2a", 0.25, 0.25, 0.8126], ["O", "4e", 0.25, 0.0613, 0.5744], ["O", "4e", 0.25, 0.0855, 0.2143]], "relaxed_in": "r²SCAN+rVV10", "before_relaxation": {"source": "a measured one from the Crystallography Open Database", "space_group": "Pmmn", "origin_choice": 2, "cell": {"a": 6.808, "b": 12.071, "c": 6.422}, "sites": [["N", "4f", 0.5573, 0.25, 0.1587], ["H", "4e", 0.25, 0.184, 0.739], ["H", "4e", 0.25, 0.541, 0.361], ["H", "8g", 0.08, 0.654, 0.091], ["H", "8g", 0.085, 0.589, 0.885], ["H", "8g", 0.088, 0.687, 0.568], ["Cu", "2a", 0.25, 0.25, 0.1649], ["C", "4e", 0.25, 0.038, 0.38], ["C", "4f", 0.6379, 0.25, 0.3731], ["C", "8g", 0.1384, 0.6512, 0.949], ["O", "2a", 0.25, 0.25, 0.8165], ["O", "4e", 0.25, 0.0745, 0.5562], ["O", "4e", 0.25, 0.0893, 0.2097]]}}, "values": {"formation_energy_eV_per_atom": -0.414, "energy_above_hull_meV_per_atom": 181, "cohesive_energy_eV_per_atom": 4.38, "band_gap_eV": 1.53, "gap_is_direct": false, "least_direct_gap_eV": 1.55, "density_g_per_cm3": 1.9, "volume_Å3_per_atom": 7.74, "magnetic_order": "antiferromagnetic", "kind_of_order_is_decided_in_this_method": true, "net_moment_μB_per_formula_unit": 0.0, "covalent_groups_of_non_metals_per_formula_unit": {"C6H12N2": 1, "H2O": 1, "CHO2": 2}, "dimensions_of_bonding": 1, "is_polar": false, "nearest_neighbours_Å": {"H–O": 0.98, "H–C": 1.09, "C–O": 1.24, "N–C": 1.48, "Cu–O": 1.96}, "neighbours": {"N": "3 C at 1.48 Å and 1 Cu at 2.08 Å", "H1": "1 O at 0.98 Å, facing 1 O at 1.70 Å (O–H···O 175°)", "H2, H3, H4 and H5": "1 C at 1.09 to 1.11 Å", "Cu": "3 O (2 at 1.96 and 1 at 2.21 Å) and 2 N at 2.08 Å [CuO₃N₂ square pyramid]", "C1": "1 H at 1.11 Å and 2 O at 1.24 and 1.27 Å (O–C–O 129°)", "C2 and C3": "2 H at 1.09 Å (108° apart), 1 N at 1.48 Å and 1 C at 1.54 to 1.55 Å (N–C–C 110°)", "O1": "2 H at 0.98 Å (106° apart) and 1 Cu at 2.21 Å", "O2": "1 C at 1.24 Å", "O3": "1 C at 1.27 Å and 1 Cu at 1.96 Å (C–O–Cu 131°)"}, "lowest_mixture_of_other_formulas": [{"formula": "NH3·H2O", "space_group": "Pbca", "share_of_atoms": 0.438, "formation_energy_eV_per_atom": -0.675}, {"formula": "H2O", "space_group": "R-3", "share_of_atoms": 0.281, "formation_energy_eV_per_atom": -1.067, "structure_is_from": "the Materials Project"}, {"formula": "C", "share_of_atoms": 0.25}, {"formula": "Cu", "share_of_atoms": 0.031}], "energy_above_that_mixture_meV_per_atom": 181}, "measured": ["Measured at 293 K: a = 6.808 Å, b = 12.071 Å and c = 6.422 Å (Acta Crystallographica E, 2003; COD 2202697). The relaxed volume is 6.1% smaller. In the measured cell, the relaxed fractional coordinates put every atom but H within 0.20 Å of its measured place, and every H within 0.29 Å. A measured place of H is often rough, above all where it was found with X-rays, which hardly see H and put it too near the atom that it is bonded to."], "notes_on_the_results": {"notes": ["DFT reaches this structure both by itself and after a learned potential has taken the relaxation's first steps. No distortion of lower symmetry was looked for, except any that an order of spins or orbitals brings, so the crystal may be unstable against one.", "Its volume ends 6% smaller than in the measured structure from which it began. The calculation leaves out thermal and zero-point expansion.", "The strongest bonds, judged by their lengths, form chains, and the shortest contact between those is H–O at 1.70 Å. Between atoms other than H it is O–O at 2.68 Å."]}, "run_times": {"relaxation_and_ground_state": ["The learned potential PET-MAD, first guess at the structure, which DFT may not use (64 atoms): 19 s on 4 vCPUs (Intel Xeon).", "r²SCAN+rVV10 single point, 13 runs: from 7 s (64 atoms, 18 k-points, light settings) to 23 s (128 atoms, 8 k-points, spin-polarised, light settings) on 16 vCPUs (AMD EPYC), summing to 3.0 min.", "r²SCAN+rVV10 relaxation, 5 runs (spin-polarised): from 28 s (64 atoms, 72 k-points, 2 steps) to 2.0 min (128 atoms, 48 k-points, 4 steps) on 16 vCPUs (AMD EPYC), summing to 4.2 min.", "r²SCAN+rVV10 single point with band energies, 2 runs (128 atoms, 48 k-points, spin-polarised): 97 s (bands at 10 k-points) and 2.2 min (bands at 46 k-points) on 16 vCPUs (AMD EPYC).", "Together these used 3.0 vCPU-hours."]}}